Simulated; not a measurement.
{"material": "amorphous In₂Si₂O₇ on monolayer WSe₂", "family": "amorphous insulators on monolayer channels", "design": {"channel": "WSe2", "host": "Si", "guest": "In", "share": 0.5, "nitrogen": 0}, "what": "one periodic stack of amorphous In₂Si₂O₇ and monolayer WSe₂, with two interfaces", "formula": "In26W12H8O95Se24Si26", "method": "A stack is periodic, with one perfect trigonal prismatic sheet of 12 formula units between the two faces of a film of the insulator. The film was melted and quenched alone by the learned potential PET-MAD, with every mass set to 25 u, and four hydrogens on each face, which extra anions balance (two H₂O in an oxide). Restraints kept it within 21 Å, the anions apart, and each hydrogen on an anion near its face. That potential, with D3's dispersion, laid the sheet on the film and set the stack's height. Then r²SCAN+rVV10 relaxed its atoms for up to about eight steps at Γ, and r²SCAN at one other k-point lined up the sheet and the film's middle by the potentials at their atoms. The insulator's edges are medians over 6 cells of the glass alone, which PET-MAD quenched and r²SCAN relaxed. They are from PBE0 with 1/ε∞ of exact exchange, in one snapshot of PET-MAD's zero-point and 300 K vibrations. The sheet is cut from the 2H crystal, as r²SCAN+rVV10 relaxes that. Its edges are the free sheet's in HSE06, each moved as spin–orbit coupling moves r²SCAN's. The code is our DFT code, but for the crystal, the spin–orbit shifts and the glass's ε∞, which are VASP's.", "check_against_measurements": {"summary": "This method failed its check, against 20 barriers for holes by photoemission on MoS₂ and WS₂ of one or more layers. A change of insulator was 1.31 eV off (root mean square), where 0.5 was allowed and predicting no change gives 1.28. The values were 1.0 eV off, and the worst, one each of TiO₂ and ZnO, 2.5 eV. Three changes of channel on silica were 0.95 eV off, against 0.57. Six conduction edges by internal photoemission were from 0.4 eV too low to 1.4 eV too high. These figures are from before hydrogen was tethered to the anions in the melt. The channel's gap, which the barrier for electrons subtracts, is unchecked, as are the density, the permittivity and the bonds.", "properties": {}}, "caveats": ["The barriers rest on the dipoles of the film's faces, which the potential and the assumed amount of hydrogen set, and the standard errors leave that out. The potential feels no long-range field, and nothing keeps a film unpolarised. So a stack's barriers are for the film's middle, between faces whose own can differ by 2 eV. An insulator that is grown on a sheet may meet it quite differently, and its screening of the sheet's gap isn't included.", "A stack has a gap if r²SCAN gives it over 0.3 eV at its one k-point. The others are averaged in, and the mean is unsound if they are the majority.", "By our own rule, a cell is partly crystallised if its cations' strongest Bragg peak is over half a perfect crystal's. Glassy ones have 0.15 to 0.4 of it, and some lie between.", "The hybrid's gaps of these glasses can miss those of real films by about 2 eV either way. Silica's is 9.9 eV against a measured 8.9 (Afanas'ev and Stesmans, 2000).", "The quick quench leaves defects in some films, such as molecules of water, or silicon with under four anions."], "against_photoemission": "This very pair wasn't compared. In the check's SiO₂ on multilayer WSe₂, the insulator's conduction edge over the channel's valence edge is 0.41 eV below one group's measured value. This design may miss by another amount.", "this_stack": {"electron_barrier_ev": -0.259, "hole_barrier_ev": 3.694, "r2scan_gap_at_one_k_point_ev": 1.558}, "mean_of_all_stacks": {"electron_barrier_ev": -0.42, "hole_barrier_ev": 3.853, "percent_with_a_gap": 93.75}, "partly_crystallised": false, "strongest_bragg_peak_of_the_cations": 0.184, "closest_pair_across_without_hydrogen": {"atoms": "Se–O", "angstrom": 2.73}, "hydrogens_on_no_anion": 0, "oxygens_with_two_or_more_hydrogens": 0, "silicons_with_under_four_anions": 0, "quench_ps": 14.7, "structure_from_learned_potential": {"lattice_angstrom": [[11.424, 0.0, 0.0], [-5.712, 9.894, 0.0], [0.0, 0.0, 27.71]], "sites_fractional": [["W", 0.1424, 0.6767, 0.0574], ["Se", 0.8099, 0.3437, 0.9967], ["Se", 0.8073, 0.3433, 0.1162], ["W", 0.3079, 0.0082, 0.0568], ["Se", 0.9769, 0.6775, 0.9969], ["Se", 0.9748, 0.674, 0.1177], ["W", 0.1428, 0.1768, 0.0568], ["Se", 0.8104, 0.8439, 0.997], ["Se", 0.8087, 0.8438, 0.1173], ["W", 0.3102, 0.5114, 0.0578], ["Se", 0.9753, 0.1758, 0.9974], ["Se", 0.9753, 0.1764, 0.1168], ["W", 0.4756, 0.844, 0.0567], ["Se", 0.1433, 0.5101, 0.9975], ["Se", 0.1419, 0.5094, 0.1173], ["W", 0.4754, 0.3446, 0.0567], ["Se", 0.1416, 0.0091, 0.9972], ["Se", 0.1424, 0.0101, 0.1171], ["W", 0.6434, 0.6773, 0.0569], ["Se", 0.3087, 0.3454, 0.9975], ["Se", 0.3087, 0.3428, 0.1169], ["W", 0.8081, 0.0093, 0.0571], ["Se", 0.4759, 0.6767, 0.997], ["Se", 0.4778, 0.6793, 0.117], ["W", 0.6425, 0.1763, 0.0565], ["Se", 0.308, 0.8419, 0.997], ["Se", 0.3093, 0.8433, 0.1172], ["W", 0.8086, 0.5106, 0.0567], ["Se", 0.4754, 0.1763, 0.998], ["Se", 0.4754, 0.1767, 0.1167], ["W", 0.9751, 0.8421, 0.0576], ["Se", 0.6422, 0.5104, 0.9965], ["Se", 0.6419, 0.5102, 0.117], ["W", 0.9753, 0.3432, 0.0571], ["Se", 0.6426, 0.0099, 0.9964], ["Se", 0.6417, 0.0106, 0.1165], ["O", 0.0607, 0.2706, 0.4448], ["Si", 0.0945, 0.1446, 0.7427], ["O", 0.6303, 0.6659, 0.821], ["O", 0.4016, 0.5075, 0.2142], ["O", 0.3564, 0.8129, 0.2946], ["Si", 0.4651, 0.8095, 0.332], ["O", 0.8588, 0.2206, 0.6994], ["In", 0.7894, 0.2673, 0.632], ["In", 0.0784, 0.3689, 0.8205], ["O", 0.6988, 0.5183, 0.7723], ["O", 0.8358, 0.1656, 0.3109], ["O", 0.6072, 0.1343, 0.3478], ["O", 0.3356, 0.1365, 0.3206], ["O", 0.7245, 0.0183, 0.7604], ["O", 0.1183, 0.7364, 0.7515], ["O", 0.6883, 0.4968, 0.5982], ["O", 0.1502, 0.4836, 0.7616], ["O", 0.8251, 0.1136, 0.4853], ["Si", 0.3691, 0.1297, 0.5494], ["In", 0.0622, 0.4047, 0.6954], ["Si", 0.0249, 0.4335, 0.5744], ["O", 0.3526, 0.0498, 0.4987], ["Si", 0.1892, 0.3228, 0.41], ["In", 0.3499, 0.6769, 0.621], ["O", 0.2938, 0.7371, 0.8381], ["O", 0.7442, 0.0454, 0.3958], ["O", 0.3153, 0.7777, 0.4655], ["In", 0.2668, 0.6882, 0.7645], ["In", 0.0018, 0.7659, 0.3483], ["O", 0.0613, 0.946, 0.5031], ["In", 0.6933, 0.3142, 0.3895], ["O", 0.8023, 0.5202, 0.514], ["In", 0.9526, 0.5774, 0.46], ["O", 0.6038, 0.1394, 0.237], ["Si", 0.3884, 0.5336, 0.4757], ["O", 0.7811, 0.0126, 0.8548], ["Si", 0.7309, 0.5308, 0.2924], ["O", 0.9844, 0.3535, 0.5231], ["In", 0.3465, 0.3814, 0.6758], ["O", 0.0313, 0.7484, 0.4204], ["Si", 0.8162, 0.0639, 0.7126], ["O", 0.4179, 0.2641, 0.8261], ["Si", 0.7468, 0.6772, 0.7802], ["O", 0.0902, 0.6703, 0.3169], ["O", 0.77, 0.9903, 0.2102], ["O", 0.2111, 0.8433, 0.6356], ["O", 0.6283, 0.1513, 0.4515], ["O", 0.6637, 0.3818, 0.3205], ["Si", 0.8292, 0.5567, 0.5718], ["O", 0.6882, 0.182, 0.5638], ["O", 0.5364, 0.9554, 0.8372], ["O", 0.6437, 0.8644, 0.5784], ["In", 0.5176, 0.1938, 0.2923], ["O", 0.6539, 0.2295, 0.8843], ["O", 0.4647, 0.9, 0.6364], ["O", 0.4501, 0.8525, 0.3864], ["Si", 0.5413, 0.69, 0.7198], ["Si", 0.2163, 0.0849, 0.3598], ["O", 0.4785, 0.7596, 0.7546], ["O", 0.8946, 0.7823, 0.7961], ["O", 0.3439, 0.4114, 0.3029], ["O", 0.9236, 0.4811, 0.6936], ["Si", 0.2995, 0.5134, 0.3264], ["O", 0.8509, 0.3877, 0.4366], ["O", 0.2145, 0.5454, 0.2872], ["O", 0.4116, 0.052, 0.5881], ["In", 0.6857, 0.3072, 0.5026], ["O", 0.1635, 0.6873, 0.2254], ["In", 0.7157, 0.1477, 0.8211], ["O", 0.4601, 0.6607, 0.4381], ["O", 0.1591, 0.2766, 0.7057], ["O", 0.0056, 0.3363, 0.6197], ["Si", 0.4961, 0.2431, 0.6713], ["O", 0.616, 0.2124, 0.7731], ["Si", 0.362, 0.9578, 0.6388], ["O", 0.9535, 0.3453, 0.2092], ["O", 0.3247, 0.3821, 0.4462], ["O", 0.0788, 0.9645, 0.3393], ["O", 0.0571, 0.2699, 0.8869], ["O", 0.1086, 0.6849, 0.5083], ["O", 0.7422, 0.9843, 0.6631], ["In", 0.6326, 0.8535, 0.8111], ["O", 0.9337, 0.7113, 0.5847], ["In", 0.9733, 0.5259, 0.2195], ["O", 0.8816, 0.3382, 0.8065], ["O", 0.1919, 0.2089, 0.3775], ["O", 0.0375, 0.1557, 0.5326], ["Si", 0.374, 0.8988, 0.8428], ["In", 0.1792, 0.8835, 0.4677], ["O", 0.0018, 0.9653, 0.5968], ["In", 0.8155, 0.1712, 0.2379], ["In", 0.4094, 0.1425, 0.7674], ["Si", 0.7059, 0.0677, 0.3415], ["O", 0.4919, 0.5389, 0.5139], ["O", 0.9737, 0.8012, 0.6755], ["Si", 0.4462, 0.4437, 0.2579], ["O", 0.4272, 0.293, 0.2421], ["In", 0.7787, 0.3898, 0.748], ["O", 0.1861, 0.0726, 0.747], ["In", 0.5507, 0.9689, 0.5614], ["O", 0.6014, 0.5389, 0.2704], ["O", 0.2371, 0.1371, 0.5626], ["O", 0.2164, 0.614, 0.679], ["In", 0.469, 0.4608, 0.8012], ["Si", 0.6985, 0.0589, 0.4497], ["O", 0.2939, 0.4203, 0.8355], ["O", 0.2134, 0.4474, 0.3752], ["Si", 0.9265, 0.8182, 0.6234], ["O", 0.0726, 0.1862, 0.7967], ["In", 0.3973, 0.2204, 0.4511], ["O", 0.9469, 0.0448, 0.7198], ["O", 0.4884, 0.2803, 0.5319], ["O", 0.3513, 0.9691, 0.8898], ["O", 0.5878, 0.3604, 0.4385], ["O", 0.7693, 0.7751, 0.6291], ["O", 0.5823, 0.912, 0.471], ["In", 0.099, 0.8851, 0.7852], ["In", 0.5024, 0.4541, 0.5758], ["O", 0.1678, 0.5702, 0.5719], ["O", 0.8061, 0.6449, 0.332], ["O", 0.544, 0.7306, 0.6633], ["O", 0.4527, 0.2994, 0.7185], ["O", 0.2576, 0.5416, 0.4944], ["O", 0.6538, 0.2933, 0.6718], ["Si", 0.2052, 0.6854, 0.281], ["O", 0.3107, 0.2123, 0.9206], ["O", 0.3737, 0.7736, 0.5518], ["O", 0.4384, 0.6566, 0.3346], ["Si", 0.9805, 0.2238, 0.4961], ["O", 0.3241, 0.9525, 0.7952], ["In", 0.4519, 0.1777, 0.8921], ["Si", 0.4511, 0.7977, 0.4401], ["O", 0.8134, 0.53, 0.2457], ["In", 0.2101, 0.216, 0.8593], ["O", 0.4487, 0.5289, 0.7292], ["O", 0.9002, 0.4645, 0.5876], ["O", 0.6971, 0.7412, 0.7354], ["O", 0.1292, 0.9997, 0.8502], ["O", 0.372, 0.4988, 0.6163], ["O", 0.2668, 0.0493, 0.4111], ["Si", 0.0767, 0.0409, 0.5474], ["O", 0.6156, 0.9207, 0.3143], ["Si", 0.2445, 0.6699, 0.5176], ["O", 0.4069, 0.077, 0.68], ["O", 0.431, 0.2904, 0.6287], ["Si", 0.6801, 0.846, 0.6319], ["In", 0.0677, 0.6901, 0.6799], ["H", 0.74, 0.9262, 0.2363], ["H", 0.3194, 0.51, 0.2197], ["H", 0.3359, 0.2233, 0.2505], ["H", 0.5483, 0.0457, 0.2278], ["H", 0.0951, 0.3326, 0.9134], ["H", 0.7137, 0.3255, 0.881], ["H", 0.8727, 0.0373, 0.8464], ["H", 0.1776, 0.9753, 0.8733]]}, "structure_after_r2scan": {"lattice_angstrom": [[11.424, 0.0, 0.0], [-5.712, 9.894, 0.0], [0.0, 0.0, 27.71]], "sites_fractional": [["W", 0.1203, 0.674, 0.0591], ["Se", 0.786, 0.3412, 0.9985], ["Se", 0.7843, 0.3393, 0.119], ["W", 0.283, 0.0049, 0.0586], ["Se", 0.9518, 0.6738, 0.9996], ["Se", 0.9521, 0.6703, 0.1199], ["W", 0.1189, 0.1738, 0.059], ["Se", 0.7864, 0.8404, 0.9987], ["Se", 0.7846, 0.8405, 0.1197], ["W", 0.2858, 0.5077, 0.0596], ["Se", 0.9513, 0.173, 0.999], ["Se", 0.9512, 0.1737, 0.119], ["W", 0.4515, 0.8417, 0.0582], ["Se", 0.1197, 0.5071, 0.9988], ["Se", 0.1185, 0.5071, 0.1193], ["W", 0.4513, 0.3419, 0.0591], ["Se", 0.1171, 0.0067, 0.9985], ["Se", 0.1192, 0.0076, 0.1196], ["W", 0.6197, 0.6741, 0.059], ["Se", 0.2849, 0.3419, 0.999], ["Se", 0.2845, 0.3396, 0.1196], ["W", 0.7843, 0.0058, 0.059], ["Se", 0.4519, 0.6734, 0.9987], ["Se", 0.4534, 0.6771, 0.1187], ["W", 0.62, 0.1732, 0.0587], ["Se", 0.2838, 0.8394, 0.9979], ["Se", 0.2862, 0.8412, 0.1192], ["W", 0.7835, 0.5056, 0.0592], ["Se", 0.4532, 0.1742, 0.0002], ["Se", 0.4514, 0.1728, 0.1186], ["W", 0.9518, 0.841, 0.0597], ["Se", 0.6182, 0.5068, 0.9985], ["Se", 0.6179, 0.5073, 0.1198], ["W", 0.952, 0.3409, 0.059], ["Se", 0.6191, 0.0071, 0.9978], ["Se", 0.6179, 0.0065, 0.1189], ["O", 0.0653, 0.274, 0.4446], ["Si", 0.1016, 0.1461, 0.7414], ["O", 0.6365, 0.6676, 0.8205], ["O", 0.4156, 0.5146, 0.2152], ["O", 0.3594, 0.8141, 0.2947], ["Si", 0.4686, 0.8094, 0.331], ["O", 0.8653, 0.22, 0.699], ["In", 0.7951, 0.2642, 0.6316], ["In", 0.0834, 0.3701, 0.8206], ["O", 0.7058, 0.5188, 0.7721], ["O", 0.8412, 0.1653, 0.3102], ["O", 0.6123, 0.1327, 0.3474], ["O", 0.3591, 0.1583, 0.3287], ["O", 0.7323, 0.0185, 0.7605], ["O", 0.1254, 0.7374, 0.7502], ["O", 0.6947, 0.4973, 0.5966], ["O", 0.1546, 0.484, 0.7613], ["O", 0.8322, 0.1085, 0.4847], ["Si", 0.3767, 0.129, 0.5482], ["In", 0.0679, 0.4042, 0.6952], ["Si", 0.0293, 0.4328, 0.5738], ["O", 0.3607, 0.0498, 0.4974], ["Si", 0.1908, 0.3234, 0.4082], ["In", 0.3558, 0.6751, 0.6203], ["O", 0.2974, 0.7382, 0.8372], ["O", 0.7497, 0.0429, 0.3949], ["O", 0.3209, 0.7763, 0.4651], ["In", 0.2729, 0.6884, 0.7642], ["In", 0.0067, 0.7687, 0.348], ["O", 0.0661, 0.9443, 0.5042], ["In", 0.7029, 0.3147, 0.3876], ["O", 0.8109, 0.5206, 0.5129], ["In", 0.9597, 0.5789, 0.4581], ["O", 0.612, 0.1461, 0.2362], ["Si", 0.3922, 0.5308, 0.4741], ["O", 0.7815, 0.0146, 0.8568], ["Si", 0.7386, 0.534, 0.2944], ["O", 0.9856, 0.3511, 0.5226], ["In", 0.3552, 0.3817, 0.6757], ["O", 0.0357, 0.753, 0.4208], ["Si", 0.8227, 0.0635, 0.7125], ["O", 0.4237, 0.2677, 0.8263], ["Si", 0.7531, 0.6772, 0.7798], ["O", 0.1018, 0.6722, 0.3235], ["O", 0.7777, 0.9982, 0.2097], ["O", 0.216, 0.8403, 0.6341], ["O", 0.6384, 0.1515, 0.4513], ["O", 0.6793, 0.3804, 0.3181], ["Si", 0.8362, 0.5578, 0.5707], ["O", 0.6935, 0.1805, 0.5634], ["O", 0.5404, 0.956, 0.8354], ["O", 0.6491, 0.8632, 0.5783], ["In", 0.5232, 0.1941, 0.2915], ["O", 0.6548, 0.2275, 0.8846], ["O", 0.4698, 0.8979, 0.6355], ["O", 0.4553, 0.8518, 0.3859], ["Si", 0.547, 0.6894, 0.7199], ["Si", 0.223, 0.0903, 0.36], ["O", 0.4848, 0.7599, 0.7545], ["O", 0.9013, 0.7829, 0.7952], ["O", 0.3419, 0.4093, 0.3019], ["O", 0.9285, 0.4802, 0.6928], ["Si", 0.3004, 0.5139, 0.3248], ["O", 0.8589, 0.3887, 0.4354], ["O", 0.2167, 0.5474, 0.2858], ["O", 0.4166, 0.0484, 0.5866], ["In", 0.6937, 0.3074, 0.5017], ["O", 0.16, 0.6974, 0.2286], ["In", 0.7206, 0.1503, 0.8221], ["O", 0.4657, 0.6597, 0.4375], ["O", 0.1653, 0.2774, 0.7039], ["O", 0.0105, 0.3358, 0.619], ["Si", 0.5018, 0.2407, 0.6701], ["O", 0.6225, 0.2119, 0.772], ["Si", 0.3671, 0.9557, 0.6377], ["O", 0.9551, 0.3576, 0.2105], ["O", 0.3285, 0.3805, 0.4437], ["O", 0.0971, 0.9669, 0.3346], ["O", 0.0525, 0.2584, 0.8846], ["O", 0.1139, 0.6834, 0.5075], ["O", 0.7472, 0.9836, 0.663], ["In", 0.6408, 0.8567, 0.8111], ["O", 0.9395, 0.7128, 0.5838], ["In", 0.9735, 0.5392, 0.2132], ["O", 0.8874, 0.3393, 0.8056], ["O", 0.1838, 0.2057, 0.3755], ["O", 0.0477, 0.1592, 0.532], ["Si", 0.3787, 0.9003, 0.8418], ["In", 0.1843, 0.8846, 0.4678], ["O", 0.0079, 0.9678, 0.597], ["In", 0.8232, 0.1789, 0.237], ["In", 0.4172, 0.1466, 0.7682], ["Si", 0.7112, 0.0664, 0.3404], ["O", 0.4939, 0.5319, 0.5123], ["O", 0.9814, 0.8021, 0.6747], ["Si", 0.4514, 0.445, 0.2591], ["O", 0.4376, 0.2971, 0.2418], ["In", 0.7853, 0.3909, 0.7483], ["O", 0.194, 0.075, 0.7456], ["In", 0.5565, 0.9671, 0.5602], ["O", 0.6036, 0.5367, 0.2757], ["O", 0.245, 0.1368, 0.5617], ["O", 0.2214, 0.6126, 0.6778], ["In", 0.4727, 0.4638, 0.803], ["Si", 0.7056, 0.0569, 0.4488], ["O", 0.2965, 0.4222, 0.836], ["O", 0.2156, 0.4494, 0.3743], ["Si", 0.933, 0.8193, 0.6228], ["O", 0.0811, 0.1905, 0.7948], ["In", 0.4048, 0.2229, 0.4498], ["O", 0.9539, 0.045, 0.7187], ["O", 0.4962, 0.2796, 0.5309], ["O", 0.3562, 0.9703, 0.8887], ["O", 0.5961, 0.3579, 0.4374], ["O", 0.7756, 0.7754, 0.6288], ["O", 0.5877, 0.9108, 0.4704], ["In", 0.106, 0.8868, 0.7839], ["In", 0.5076, 0.452, 0.5749], ["O", 0.1737, 0.5676, 0.5705], ["O", 0.8092, 0.6394, 0.3375], ["O", 0.5497, 0.7292, 0.6632], ["O", 0.4598, 0.2986, 0.7171], ["O", 0.2617, 0.5391, 0.493], ["O", 0.6595, 0.2911, 0.6703], ["Si", 0.2057, 0.6868, 0.2825], ["O", 0.3116, 0.2126, 0.9204], ["O", 0.3797, 0.7711, 0.5509], ["O", 0.4406, 0.6557, 0.3335], ["Si", 0.9859, 0.2233, 0.4957], ["O", 0.3293, 0.9537, 0.7939], ["In", 0.4544, 0.1783, 0.894], ["Si", 0.4566, 0.7968, 0.4393], ["O", 0.827, 0.5537, 0.2473], ["In", 0.2131, 0.2159, 0.8592], ["O", 0.4537, 0.5283, 0.7295], ["O", 0.9069, 0.4663, 0.5873], ["O", 0.703, 0.7404, 0.7347], ["O", 0.1341, 0.0003, 0.8486], ["O", 0.3788, 0.498, 0.6156], ["O", 0.2617, 0.053, 0.4135], ["Si", 0.0838, 0.0425, 0.5474], ["O", 0.6199, 0.9192, 0.3137], ["Si", 0.2498, 0.668, 0.5166], ["O", 0.4116, 0.075, 0.6785], ["O", 0.4379, 0.2894, 0.6274], ["Si", 0.6855, 0.8452, 0.632], ["In", 0.0729, 0.6883, 0.6791], ["H", 0.7479, 0.9334, 0.2358], ["H", 0.3337, 0.5192, 0.2187], ["H", 0.3446, 0.2264, 0.2376], ["H", 0.5563, 0.0587, 0.2212], ["H", 0.0766, 0.309, 0.9144], ["H", 0.7185, 0.3231, 0.8872], ["H", 0.8763, 0.0426, 0.8542], ["H", 0.1792, 0.9747, 0.8727]]}, "definitions": "The barrier for holes is the channel's valence edge less the insulator's, and that for electrons is the insulator's conduction edge less the channel's. By our own rule, the glass's valence edge passes over one filled level for every 20 anions, which in oxides usually puts it 0.2 to 0.7 eV under the highest, and with nitrogen can put it further. Its conduction edge passes over up to as many empty levels that are spread over fewer than ten atoms.", "run_times": ["r²SCAN and HSE06 on the channel in our DFT code, 2 runs (3 to 12 atoms): 24 to 45 s each on 16 vCPUs (AMD EPYC, Intel Xeon).", "melt, quench and vibrations of the glass with PET-MAD, 6 runs (121 atoms): 1,505 to 3,036 s each on 4 vCPUs (AMD EPYC, Intel Xeon).", "r²SCAN relaxation of the glass in our DFT code, 6 runs (121 atoms): 483 to 802 s each on 16 vCPUs (AMD EPYC, Intel Xeon).", "levels of the glass in our DFT code, once with HSE06 and twice with dielectric-dependent PBE0, 6 runs (121 atoms): 249 to 633 s each on 16 vCPUs (AMD EPYC, Intel Xeon).", "melt and quench of the film with PET-MAD, 16 runs (155 atoms): 1,065 to 4,003 s each on 4 vCPUs (AMD EPYC, Intel Xeon).", "relaxation of the sheet on the film with PET-MAD and D3, 16 runs (191 atoms): 547 to 1,160 s each on 4 vCPUs (AMD EPYC).", "r²SCAN+rVV10 relaxation of the stack in our DFT code, 16 runs (191 atoms): 89 to 227 s each on 16 vCPUs (AMD EPYC)."]}